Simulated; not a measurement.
{"formula": "LiBaB9O15", "space_group": "R3c", "property": "band gap", "method": {"name": "HSE06, without phonons or spin–orbit coupling, but for the values that name the coupling", "program": "dft"}, "caution": "The crystal's structure or ground state is in some doubt; see the notes after the results.", "values": {"band_gap_eV": 7.45, "gap_type": "direct", "valence_top_at": "Γ", "conduction_bottom_at": "Γ", "least_direct_gap_eV": 7.45, "band_gap_with_spin_orbit_eV": 7.45}, "structure": {"cell": {"a": 10.996, "c": 17.075}, "sites": [["Li", "6a", 0, 0, -0.0285], ["Ba", "6a", 0, 0, 0.2096], ["B", "18b", 0.065, 0.4639, 0.0593], ["B", "18b", 0.0983, 0.3349, 0.7869], ["B", "18b", 0.1297, 0.3985, 0.1816], ["O", "18b", 0.0023, 0.1731, 0.4544], ["O", "18b", 0.0169, 0.2681, 0.1758], ["O", "18b", 0.0788, 0.3972, 0.3977], ["O", "18b", 0.1048, 0.5535, 0.4971], ["O", "18b", 0.2259, 0.111, 0.5767]], "relaxed_in": "r²SCAN", "starting_structure": "a calculated one from the Materials Project"}, "ground_state": {"method": "r²SCAN", "program": "dft", "energy_above_hull_meV_per_atom": 0, "band_gap_eV": 6.25, "magnetic_order": "none"}, "notes_on_the_results": {"notes": ["Spin–orbit coupling doesn't change the gap in r²SCAN on this structure, and so is taken not to change HSE06's.", "The remaining notes are on the crystal's structure and ground state.", "The crystal's relaxation moved far from the starting structure."], "on_the_method": {"known_error": "In our tests on 19 crystals other than halides to which it gave over 6 eV, HSE06 missed the measured gap, mostly an edge of absorption, by 0.65 eV on average, and was usually too narrow."}}, "run_times": {"this_property": ["HSE06 single point with band energies (52 atoms, 3×3×3 k-mesh, bands at 3 k-points): 88 s on 16 vCPUs (AMD EPYC).", "r²SCAN+SOC single point with band energies (52 atoms, 3×3×3 k-mesh, with a search for the band edges over many further k-points): 1.9 min on 16 vCPUs (AMD EPYC).", "Together these used 54 vCPU-minutes.", "Of these, the runs added for a study of the band edges with spin–orbit coupling (methods run: r²SCAN+SOC) used 31 vCPU-minutes.", "A calculation may also rest on runs that weren't added for it."]}}